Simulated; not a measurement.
{"formula": "Cs2NbCl6", "space_group": "Fm-3m", "property": "relaxed structure and formation energy", "method": {"name": "r²SCAN+rVV10", "program": "dft"}, "notes": ["A learned potential took the relaxation's first steps, and DFT finished it. No distortion of lower symmetry was looked for, except any that an order of spins or orbitals brings, so the crystal may be unstable against one.", "The hull is built from a list of measured and predicted phases of these elements, in the same method. Most of those were relaxed by a learned potential and then loosely by DFT, which in a few left the potential's cell as it was.", "In our tests the cohesive energies of 22 transition metals missed by 0.4 eV per atom on average, and a compound carries its elements' errors in proportion.", "The formation energy is relative to bcc Cs, bcc Nb and Cl₂ molecules.", "Without a U, the gap in r²SCAN+rVV10 of a compound with moments on an open d shell can be several times too narrow.", "r²SCAN+rVV10 can choose the wrong magnetic order, or give one to a crystal that really has none."], "caution": "Some of these results are doubtful; see the notes after them.", "structure": {"cell": {"a": 10.224}, "sites": [["Cs", "8c", 0.25, 0.25, 0.25], ["Nb", "4a", 0, 0, 0], ["Cl", "24e", 0.2373, 0, 0]], "relaxed_in": "r²SCAN+rVV10", "before_relaxation": {"source": "a calculated one, made by putting other elements into a structure from the Materials Project or the Crystallography Open Database and relaxing it with the learned potential PET-OMat", "space_group": "Fm-3m", "cell": {"a": 10.619}, "sites": [["Cs", "8c", 0.25, 0.25, 0.25], ["Nb", "4a", 0, 0, 0], ["Cl", "24e", 0.2301, 0, 0]]}}, "values": {"formation_energy_eV_per_atom": -2.056, "energy_above_hull_meV_per_atom": 0, "cohesive_energy_eV_per_atom": 3.86, "band_gap_eV": 0.42, "gap_is_direct": false, "least_direct_gap_eV": 0.52, "density_g_per_cm3": 3.55, "volume_Å3_per_atom": 29.68, "magnetic_order": "ferromagnetic", "kind_of_order_is_decided_in_this_method": true, "net_moment_μB_per_formula_unit": 1.0, "dimensions_of_bonding": 3, "is_polar": false, "nearest_neighbours_Å": {"Nb–Cl": 2.43, "Cs–Cl": 3.62}, "neighbours": {"Cs": "12 Cl at 3.62 Å [CsCl₁₂ cuboctahedron]", "Nb": "6 Cl at 2.43 Å [NbCl₆ octahedron]", "Cl": "1 Nb at 2.43 Å and 4 Cs at 3.62 Å"}, "lowest_mixture_of_other_formulas": [{"formula": "Cs3NbCl7", "space_group": "P4/mbm", "share_of_atoms": 0.524, "formation_energy_eV_per_atom": -2.071, "structure_is_from": "Alexandria"}, {"formula": "CsNbCl6", "space_group": "C2/c", "share_of_atoms": 0.254, "formation_energy_eV_per_atom": -1.857, "structure_is_from": "the Materials Project"}, {"formula": "Cs3Nb2Cl9", "space_group": "P6_3/mmc", "share_of_atoms": 0.222, "formation_energy_eV_per_atom": -2.012, "structure_is_by_analogy": true}], "energy_above_that_mixture_meV_per_atom": -52}, "measured": ["Measured: formation enthalpy -1663 kJ/mol."], "notes_on_the_results": {"notes": ["Another structure of this formula, one built by analogy with a form of K₂NbCl₆, in space group I4/mmm, is level with the crystal, and has nearly the same volume.", "The relaxed crystal is itself among the listed phases, one built by analogy with a form of Cs₂TaCl₆.", "A distortion to a lower symmetry strains the crystal by up to 0.7% and shifts atoms by up to 0.02 Å, which is averaged out in the structure that is given.", "The band gap is indirect, from a point near k = (0.89, 0.5, 0.06) to Γ. Both edges of the gap belong to the majority spin. The least direct gap within one spin lies at a point near k = (0.62, 0.26, 0.26). Here k is in the reciprocal axes of the conventional cell."], "on_the_method": {"known_error": "On compounds with a large volume per atom in our tests, it missed measured formation enthalpies by 0.06 eV per atom and volumes by 1.7% on average. Its competing phases and elements may have used any of our builds. Put on one zero, their energies agreed within 0.13 meV per atom in nine of ten, but about one magnetic run in fifty ended in another state."}}, "run_times": {"relaxation_and_ground_state": ["The learned potential PET-MAD, first guess at the structure, which DFT may not use (9 atoms): 12 s on 4 vCPUs (Intel Xeon).", "r²SCAN+rVV10 single point, 7 runs (9 atoms, spin-polarised): from 15 s (4×4×4 k-mesh, light settings) to 44 s (7×7×7 k-mesh) on 4 vCPUs (Intel Xeon), summing to 3.1 min.", "r²SCAN+rVV10 single point (18 atoms, 64 k-points, spin-polarised, light settings): 10 s on 16 vCPUs (Intel Xeon).", "r²SCAN+rVV10 relaxation (9 atoms, 5×5×5 k-mesh, spin-polarised, 5 steps): 53 s on 16 vCPUs (Intel Xeon).", "r²SCAN+rVV10 single point, 6 runs: from 8 s (9 atoms, 5×5×5 k-mesh, light settings) to 31 s (18 atoms, 32 k-points, spin-polarised, light settings) on 4 vCPUs (Intel Xeon), summing to 1.7 min.", "r²SCAN+rVV10 single point, 5 runs (18 atoms, spin-polarised): from 6 s (72 k-points) to 27 s (75 k-points) on 16 vCPUs, summing to 60 s.", "r²SCAN+rVV10 relaxation, 2 runs (spin-polarised): 10 s (9 atoms, 4×4×4 k-mesh, 6 steps) and 21 s (18 atoms, 36 k-points, 5 steps) on 16 vCPUs (Intel Xeon).", "r²SCAN+rVV10 single point with band energies, 3 runs (9 atoms, 5×5×5 k-mesh, spin-polarised): from 10 s (bands at 12 k-points) to 16 s (bands at 61 k-points) on 16 vCPUs (Intel Xeon), summing to 37 s.", "Together these used 71 vCPU-minutes."]}}